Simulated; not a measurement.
{"formula": "Ca2YNbO6", "space_group": "Pc", "property": "band gap", "method": {"name": "HSE06, without phonons or spin–orbit coupling, but for the values that name the coupling", "program": "dft"}, "notes": ["HSE06's band edges were sought on its k-mesh, at points where the ground state's bands lie at or near their edges, and where its own levels pointed to a narrower gap. So a place that symmetry doesn't fix is usually taken from those bands, and is only rough.", "Coordinates of k are in the reciprocal axes of the conventional cell."], "caution": "The crystal's structure or ground state is in some doubt; see the notes after the results.", "structure": {"cell": {"a": 5.54, "b": 5.837, "c": 9.735, "beta": 124.07}, "sites": [["Ca", "2a", 0, 0.1966, 0], ["Ca", "2a", 0.2326, 0.2496, 0.7476], ["Y", "2a", 0.4554, 0.3074, 0.4831], ["Nb", "2a", 0.7357, 0.2421, 0.2506], ["O", "2a", 0.0032, 0.4867, 0.8366], ["O", "2a", 0.0937, 0.067, 0.3165], ["O", "2a", 0.3945, 0.4101, 0.2111], ["O", "2a", 0.515, 0.0568, 0.6774], ["O", "2a", 0.6236, 0.3193, 0.0247], ["O", "2a", 0.8294, 0.1813, 0.4822]], "relaxed_in": "r²SCAN", "starting_structure": "a guess, made by putting other elements into another crystal's structure, and relaxing or resizing it with learned potentials"}, "values": {"band_gap_eV": 5.4, "gap_type": "indirect", "valence_top_at": "zone-boundary point k = (0.5, 0, 0)", "conduction_bottom_at": "near k = (0.46, 0.5, −0.54)", "least_direct_gap_eV": 5.5, "least_direct_gap_at": "Γ", "band_gap_with_spin_orbit_eV": 5.39}, "ground_state": {"method": "r²SCAN", "program": "dft", "energy_above_hull_meV_per_atom": 21, "band_gap_eV": 4.29, "magnetic_order": "none"}, "notes_on_the_results": {"notes": ["The gap with spin–orbit coupling is HSE06's, less the 0.01 eV that the coupling takes from the gap in r²SCAN on this structure.", "The remaining notes are on the crystal's structure and ground state.", "Another structure of this formula, one from the Materials Project in space group P2_1/c, lies 11 meV per atom below the crystal."], "on_the_method": {"known_error": "In our tests on 35 oxides of early transition metals to which it gave over 4 eV, HSE06's gap was always wider than the measured one, mostly an edge of absorption, by 1.0 eV on average."}}, "run_times": {"this_property": ["HSE06 single point with band energies (20 atoms, 24 k-points, bands at 7 k-points): 27 s on 16 vCPUs (AMD EPYC).", "r²SCAN+SOC single point with band energies (20 atoms, 36 k-points, with a search for the band edges over many further k-points): 67 s on 16 vCPUs (AMD EPYC).", "Together these used 25 vCPU-minutes.", "Of these, the runs added for a study of the band edges with spin–orbit coupling (methods run: r²SCAN+SOC) used 18 vCPU-minutes.", "A calculation may also rest on runs that weren't added for it."]}}